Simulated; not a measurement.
{"formula": "CuGaO2", "space_group": "R-3m", "property": "point defect", "of": {"defect": "Si on Ga's site"}, "method": {"name": "r²SCAN supercell at one k-point, searched from several starting structures in PBEsol, corrected for its size, and set against HSE06's band edges", "program": "VASP 6.6.1, with our DFT code for the band edges and the permittivity, and pydefect 0.10.1 for the correction", "known_error": "Twenty donors' levels were 0.15 eV from measured ones on average, but the seven deeper than 0.1 eV were 0.4 off and the worst 1.4; formation energies were 0.5 eV off for Schottky and Frenkel pairs, nearly all in halides, and a like calculation of neutral oxygen vacancies was 0.8 eV off."}, "notes": ["Charges from +1 to −1 were calculated, in a supercell of 80 atoms whose images lie 10.3 Å apart. There, at one mean-value k-point, away from Γ, VASP relaxed seven defect structures with PBEsol, and then, with r²SCAN, the best at each charge that the defect held. A relaxation stops, often at its first step in the second functional, once it is predicted to gain under 4 meV more in the first or 8 meV in the second, and that gain is counted. One that runs out of steps may have up to 50 meV left. The size correction (after Kumagai and Oba) uses a static permittivity of 6.9 to 11.3 by axis.", "O₂ is taken as no richer than at 1000 K and 1 bar, and all else is at 0 K.", "The remaining notes are on the crystal's structure and ground state.", "r²SCAN puts Cu's and Ag's filled d levels too high, so such a compound's gap is typically 0.8 to 1.5 eV too narrow, and can close."], "caution": "Some of these results are doubtful; see the notes after them.", "structure": {"cell": {"a": 2.966, "c": 17.149}, "sites": [["Cu", "3a", 0, 0, 0], ["Ga", "3b", 0, 0, 0.5], ["O", "6c", 0, 0, 0.1079]], "relaxed_in": "r²SCAN", "starting_structure": "a calculated one from the Materials Project"}, "values": {"host_band_gap_eV": 2.45, "stable_charges": [1, 0], "further_charges_may_be_stable": true, "transition_levels": [{"charges": "+1/0", "above_valence_band_eV": 2.38, "below_conduction_band_eV": 0.07, "kind": "shallow donor"}], "formation_energy_with_fermi_level_at_valence_band_top_eV": {"+1": 0.28, "0": 2.66}, "formation_energy_with_fermi_level_in_mid_gap_eV": 1.5, "growth_for_these_energies": {"favours_the_defect": "most", "chemical_potentials_from_elements_at_0_K_eV": {"Si": -5.78, "Ga": -2.76}, "in_equilibrium_with": ["elemental Cu", "solid SiO₂ from the Materials Project"]}}, "ground_state": {"method": "r²SCAN", "program": "our DFT code", "energy_above_hull_meV_per_atom": 0, "magnetic_order": "none"}, "notes_on_the_results": {"notes": ["Aligned by the mean electrostatic potential, HSE06's valence-band top lies 0.83 eV below r²SCAN's, and its conduction-band bottom 0.31 eV above r²SCAN's, whose gap is 1.31 eV with the supercell's settings. Unless it is said below, a deep level stays put while those edges move, so its depth changes by that edge's shift.", "The level (+1/0) is shallow: no deeper state of its electron was found by a search that began in PBEsol, and a hydrogen-like model with a calculated band mass of 0.49 free-electron masses binds it by roughly 0.072 eV.", "At a charge of +1, it has 6 O at 1.81 Å, where Ga had 6 O at 1.99 Å.", "At a charge of −1 the extra electrons spread widely from each of the search's usual starting structures that settled in PBEsol, whose conduction band lies too low. So three distorted starting structures were relaxed again at a k-point where that band lies 0.82 eV higher. None gave a settled structure with those electrons localised in the gap. A DX centre isn't ruled out.", "Only the nearest neighbours are listed, so longer bonds may be left out. HSE06 often makes so wide a gap too narrow, by a few tenths of an eV or, in the widest, by over 2 eV, so levels may lie further from one edge or both than is given, and one just inside the true gap may be missed. The edges' error also passes into the formation energies of charged states, and of those with a shallow or localised carrier."]}, "run_times": {"this_property": ["Our DFT code, r²SCAN single point (4 atoms, 256 k-points): 2 s on 4 vCPUs (AMD EPYC).", "Our DFT code, HSE06 single point with band energies (4 atoms, 432 k-points, bands at 2 k-points): 19 s on 16 vCPUs (AMD EPYC).", "Our DFT code, r²SCAN single point with band energies (4 atoms, 400 k-points, bands at 4 k-points): 3 s on 4 vCPUs (AMD EPYC).", "Our DFT code, r²SCAN DFPT Γ-point phonons, permittivity and Born charges with their ground state (4 atoms, 432 k-points, further k-points of its own for the field's response): 21 s on 4 vCPUs (AMD EPYC).", "pydefect, finite-size charge corrections, 6 runs: 2 to 3 s each on 4 vCPUs (AMD EPYC), summing to 15 s.", "Its runs, timed or not, include those on the perfect crystal, and any on an element, but not those behind its hull of competing phases."]}}